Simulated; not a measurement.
{"formula": "Mg4ZnSn", "space_group": "R-3m", "property": "electric field gradients and quadrupole couplings", "method": {"name": "r²SCAN", "program": "dft", "known_error": "In our tests on 74 crystals, 83 quadrupole couplings of various elements lay typically 10% from the measured ones, and within 25% four times in five, though small ones can be far off."}, "notes": ["The gradients are for atoms at rest. Vzz is the tensor's principal value of largest size. A coupling is the size of eQVzz/h, for the isotope's tabulated quadrupole moment Q (Stone, IAEA, INDC(NDS)-0833, 2021). A site's number counts its element's sites in the structure's order.", "Spin–orbit coupling is left out, which can move the gradients at and beside Sn. In our tests it moved some heavy elements' by next to nothing, and Bi's in Bi₂Se₃ by over half."], "caution": "Some of these results are doubtful; see the notes after them.", "values": {"sites": {"Mg1": {"Vzz_1e21_V_per_m2": -0.21, "asymmetry": 0.0, "isotope": "25Mg", "quadrupole_coupling_size_MHz": 0.992, "highest_NQR_line_MHz": 0.298}, "Mg2": {"Vzz_1e21_V_per_m2": 0.08, "asymmetry": 0.0, "isotope": "25Mg", "quadrupole_coupling_size_MHz": 0.408, "highest_NQR_line_MHz": 0.123}, "Zn": {"Vzz_1e21_V_per_m2": -2.33, "asymmetry": 0.0, "Vzz_axis": "along c (towards a neighbouring Mg)", "isotope": "67Zn", "quadrupole_coupling_size_MHz": 6.88, "highest_NQR_line_MHz": 2.06}, "Sn": {"Vzz_1e21_V_per_m2": 9.97, "asymmetry": 0.0}}}, "structure": {"cell": {"a": 4.662, "c": 22.971}, "sites": [["Mg", "6c", 0, 0, 0.1201], ["Mg", "6c", 0, 0, 0.3709], ["Zn", "3a", 0, 0, 0], ["Sn", "3b", 0, 0, 0.5]], "relaxed_in": "r²SCAN", "starting_structure": "a calculated one from the Alexandria database"}, "ground_state": {"method": "r²SCAN", "program": "dft", "energy_above_hull_meV_per_atom": 95, "magnetic_order": "none"}, "notes_on_the_results": {"notes": ["At Mg1, Mg2 and Sn, a coarser mesh of k-points may change the gradient by up to a quarter, or by 0.04 × 10²¹ V/m² where it is small."]}, "run_times": {"this_property": ["r²SCAN single point with electric field gradients (6 atoms, 2,916 k-points): 9 s on 16 vCPUs (AMD EPYC).", "r²SCAN single point with electric field gradients (6 atoms, 1,372 k-points): 10 s on 4 vCPUs (AMD EPYC).", "Together these used 3.1 vCPU-minutes."]}}